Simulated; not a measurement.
{"step": "SiHF3* → SiHF2* + F*", "face": "NiSi(010)", "about": "Part of a network of reactions for the thermal atomic layer deposition of NiSi on itself. The slab was cut from the crystal at rev-vdW-DF2's lattice (a = 5.156, b = 3.364, c = 5.600 Å), and is 6.7 Å thick, with its lowest 40% of atoms held and Ni and Si outermost. In rev-vdW-DF2 its surface energy is 16% above that of the lowest face that was tried, (111), at chemical potentials midway between those of the film's equilibria with its two neighbouring solids. In rev-vdW-DF2's tests of this slab with Cl, CO and an adatom, a finer k-mesh than the energies' moved an energy of adsorption by up to 0.01 eV (0.9%), a wider cell (where the site was the same) by 0.05 eV (3.9%), and more held layers by 0.03 eV (2.3%), where the percentages are of those energies' mean size. Large adsorbates in the wide cell also shift the top atoms sideways, by up to 0.5 Å, which those tests don't cover. ", "method": "Plane-wave PAW DFT in our DFT code. rev-vdW-DF2 made the structures and vibrations, from starts that learned potentials proposed, and r²SCAN+rVV10, optB88-vdW and RPBE are single points on those structures. optB88-vdW is close kin to rev-vdW-DF2, so their agreement shows little, and RPBE has no dispersion, so it binds large fragments too weakly. A star marks what is adsorbed. Each fragment is alone in its cell on a clean face, where a film that grows is crowded and rough. Energies are electronic, with no zero-point energy unless they say so. The slab is Ni40Si40, with its lowest 32 atoms held, in a cell of 1.16 nm² by 22.5 Å, with a dipole correction. Its k-mesh is 2×2 shifted for structures and 3×3 shifted for energies, which are extrapolated from a Gaussian smearing of 0.2 eV. Each energy had a search for lower electronic states. rev-vdW-DF2's also tested for a magnet, and the other methods have spin only where it found one. Wavenumbers are with the slab held still, so by the reduced mass the stretch of a bond to one of its atoms is too low, by up to about half where that atom is much the lighter. Reactants and products are each at their lowest found, and apart, from runs that aren't among those timed here. For a metal complex that any cycle doses, a whole silane, H2, O2, O3 and N2O, that is only among the forms in which it lands from the gas. Free molecules and solids were relaxed in rev-vdW-DF2 too, in cells and meshes of their own, and each method has one cutoff for them and the slab. Atoms count as bonded within 1.22 times the sum of their covalent radii plus 0.1 Å, and hollows of different stacking aren't told apart.", "search": "The learned potential PET-MAD began 18 scans and 40 guesses with the bonds half made, and refined the lowest, which it also tried at 24 other places. Another learned potential climbed from 32 copies of the lowest tops. DFT tried 2 of the lowest paths, and a lower one may exist. Moves between sites and conformers are taken to be faster than the step. One calculator jumped between all these structures, which is the likely cause of any warning on its trajectory's energy.", "known_errors": ["Against 15 barriers of small molecules on Ru, Rh, Ir and NiAl, derived from measurements (three are those of functionals that match molecular beams, one of them RPBE), the mean absolute error was 0.41 eV (46% of the mean size) in rev-vdW-DF2, 0.50 (55%) in r²SCAN+rVV10, 0.35 (39%) in optB88-vdW and 0.16 (18%) in RPBE. On average rev-vdW-DF2 put the 7 from the gas 0.56 eV (77%) too low, the 5 splittings on the surface 0.29 eV (31%) too low and the 3 recombinations 0.28 eV (22%) too high. In rev-vdW-DF2, 29 differences between them of over 0.2 eV (0.87 on average) were 58% off, and 86% had the right sign. So rev-vdW-DF2 missed our pass mark (0.2 eV and 25%, with differences under 50% off and 85% right in sign). RPBE met it. Trends between faces are barely tested. No measured case had a halogen, a precursor or a large ligand, or was on Mo or a silicide.", "A random 162 steps were searched again on PET-MAD alone, about three times as hard and from another seed. In rev-vdW-DF2 its top was over 0.1 eV lower (about 14% of a typical barrier) in 24, and that much higher in 11. Only 10 of the lower ones were converged saddles that lead to the products, and those were at most 0.5 eV lower.", "As a test of the program alone, VASP made r²SCAN+rVV10 single points on the same structures for 1099 steps of smaller fragments without spin. Its barriers differed from our DFT code's by a mean 0.004 eV (0.6% of their mean size), and by at most 0.03."], "outcome": "The top is a saddle that was converged on DFT's forces, with a negative curvature along its mode. DFT relaxations from its two sides gave the structures before and after it. Those could stop at 0.05 eV/Å, so either may be a shelf and no true minimum.", "top_above_the_reactants_eV": {"rev-vdW-DF2": 0.21, "r²SCAN+rVV10": 0.19, "optB88-vdW": 0.25, "RPBE": 0.35, "range": "0.16 eV, 64% of their mean size (0.06 eV without RPBE)"}, "top_above_the_free_molecule_eV": {"rev-vdW-DF2": -0.21, "r²SCAN+rVV10": -0.4, "optB88-vdW": -0.15, "RPBE": 0.53, "range": "0.93 eV, 288% of their mean size (0.25 eV without RPBE)", "signs": "differ, but only by RPBE's"}, "reaction_energy_eV": {"rev-vdW-DF2": -0.58, "r²SCAN+rVV10": -0.69, "optB88-vdW": -0.55, "RPBE": -0.54, "range": "0.15 eV, 25% of their mean size (0.14 eV without RPBE)", "signs": "agree"}, "rates": {"about": "By transition-state theory, at kT/h over the highest in free energy of the top and the two sides, with no tunnelling, diffusion or count of equivalent paths. Where two fragments meet, a constant is per site, and is to be multiplied by both coverages. The adsorbate's atoms vibrate harmonically on a rigid slab, with imaginary modes and those under 50 cm⁻¹ raised to that, which understates the entropy of what is loosely bound.", "°C": [200, 300, 400], "forward": {"rev-vdW-DF2_zero_point_change_to_the_top_eV": -0.03, "rev-vdW-DF2_prefactor_over_the_top_at_300_°C_per_s": "9.1e+11", "log10_rate_constant_per_s": {"rev-vdW-DF2": [10.1, 10.4, 10.7], "r²SCAN+rVV10": [10.3, 10.6, 10.8], "optB88-vdW": [9.6, 10.0, 10.4], "RPBE": [8.6, 9.2, 9.6], "range": [1.7, 1.4, 1.2], "range_without_RPBE": [0.7, 0.6, 0.4]}}, "backward": {"rev-vdW-DF2_zero_point_change_to_the_top_eV": -0.03, "rev-vdW-DF2_prefactor_over_the_top_at_300_°C_per_s": "1.7e+12", "log10_rate_constant_per_s": {"rev-vdW-DF2": [4.1, 5.6, 6.6], "r²SCAN+rVV10": [3.2, 4.8, 5.9], "optB88-vdW": [4.0, 5.4, 6.5], "RPBE": [3.1, 4.7, 5.8], "range": [1.0, 0.9, 0.8], "range_without_RPBE": [0.9, 0.8, 0.7]}}, "from_the_gas": {"about": "Of an ideal gas that is trapped at every collision, and then either leaves or takes this step, on 15 sites a nm².", "collisions_per_site_and_s_at_10_Pa": [8700.0, 7900.0, 7300.0], "log10_chance_per_collision": {"rev-vdW-DF2": [-2.0, -2.3, -2.4], "r²SCAN+rVV10": [-0.2, -0.6, -1.0], "optB88-vdW": [-2.6, -2.8, -2.9], "RPBE": [-9.8, -8.7, -7.9], "range": [9.6, 8.1, 6.9], "range_without_RPBE": [2.4, 2.2, 1.9]}}}, "in_rev-vdW-DF2": {"apart": {"SiHF3*": "Si to 1 Ni; H to 1 Ni", "F*": "F to 1 Si", "SiHF2*": "Si to 1 Ni and 1 Si; H to 1 Ni"}, "along_the_path": {"before": {"eV_against_the_top_on_the_structures_mesh": 0.0, "parting_Si2–F4_Å": 1.88, "bonded": "Si to 2 Ni; H to 1 Ni; F to 1 Si"}, "top": {"eV_against_the_top_on_the_structures_mesh": 0.0, "parting_Si2–F4_Å": 1.99, "bonded": "Si to 2 Ni; H to 1 Ni; F to 1 Si"}, "after": {"eV_against_the_top_on_the_structures_mesh": -0.44, "parting_Si2–F4_Å": 3.28, "bonded": "Si to 2 Ni; H to 1 Ni; F to 1 Si"}}, "at_the_top": {"bonds_to_the_slab_Å": {"Si2–Ni(s)": [2.2, 2.7], "H3–Ni(s)": [1.56], "F4–Si(s)": [1.78]}, "own_bonds_Å": {"F1–Si2": 1.61, "Si2–H3": 1.78, "Si2–F4": 1.99, "Si2–F5": 1.6}, "bader_charge_e": -0.61, "bader_charges_e": {"F1": -0.85, "Si2": 2.31, "H3": -0.32, "F4": -0.9, "F5": -0.85}, "work_function_eV": {"clean": 5.01, "with_it": 5.3}, "d_band_centre_of_the_bonded_atoms_when_clean_eV": -1.77, "largest_move_of_a_slab_atom_Å": 0.3, "wavenumbers_cm-1": "28 56 109 158 166 182 234 265 343 481 561 790 817 881 1636", "structure_Å": "F1 0.00 0.00 2.76; Si2 1.22 0.55 1.87; H3 1.99 -1.05 1.73; F4 0.06 2.14 1.54; F5 2.17 1.30 2.92; Ni(s) 1.86 -0.73 0.20; Ni(s) 2.55 1.75 -0.16; Si(s) 0.46 2.71 -0.09"}}, "notes": ["In RPBE the reactant lies above the free molecule at this structure, so that method's rates here mean little."], "doubts": ["Some of these results are doubtful; see the notes after them."], "notes_on_the_results": {"doubts": ["On a rigid slab the saddle has no imaginary mode, so its lowest one is left out of the rates."]}, "run_times": ["a search for a fragment's poses with the learned potential PET-MAD (85 atoms): 1,249 s on 16 vCPUs (Intel Xeon).", "a search for a step's saddles with the learned potential PET-MAD (85 atoms): 1,541 s on 16 vCPUs (AMD EPYC).", "rev-vdW-DF2 search for a saddle and its ends in our DFT code, with the learned potential PET-MAD choosing the steps, 2 runs (85 atoms): 616 to 1,494 s each on 16 vCPUs (AMD EPYC, Intel Xeon).", "rev-vdW-DF2 relaxation of a slab in our DFT code (80 atoms): 40 s on 16 vCPUs (Intel Xeon).", "rev-vdW-DF2 single point on a slab in our DFT code, with a search for lower electronic states, 3 runs (80 to 85 atoms): 25 to 840 s each on 16 vCPUs (AMD EPYC, Intel Xeon).", "r²SCAN+rVV10 single point on a slab in our DFT code, with a search for lower electronic states, 2 runs (80 to 85 atoms): 112 to 243 s each on 16 vCPUs (AMD EPYC, Intel Xeon).", "optB88-vdW single point on a slab in our DFT code, with a search for lower electronic states, 2 runs (80 to 85 atoms): 48 to 68 s each on 16 vCPUs (AMD EPYC, Intel Xeon).", "RPBE single point on a slab in our DFT code, with a search for lower electronic states, 2 runs (80 to 85 atoms): 28 to 121 s each on 16 vCPUs (AMD EPYC, Intel Xeon).", "searches for saddles and their ends with a learned potential, and not DFT (85 atoms): 37 s on one shared H100.", "rev-vdW-DF2 force constants of an adsorbate by finite differences in our DFT code (85 atoms): 603 s on 16 vCPUs (Intel Xeon)."]}